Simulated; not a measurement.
{"formula": "Ba2AuZn", "space_group": "P4/mmm", "property": "Mössbauer parameters", "of": {"nucleus": "197Au"}, "method": {"name": "r²SCAN", "program": "dft", "known_error": "Those of linear gold(I) were 11 to 38% too small, and those of square-planar gold(III) up to 1.9 mm/s off, most of all where the measured one is near zero."}, "notes": ["Spin–orbit coupling is left out, which can move the gradients at and beside Au. In our tests it moved some heavy elements' by next to nothing, and Bi's in Bi₂Se₃ by over half.", "The line was fitted to shifts from −1.47 to +2.45 mm/s, so one outside that range may be further off."], "caution": "The crystal's structure or ground state is in some doubt; see the notes after the results.", "structure": {"cell": {"a": 4.035, "c": 8.056}, "sites": [["Ba", "2g", 0, 0, 0.2439], ["Au", "1c", 0.5, 0.5, 0], ["Zn", "1d", 0.5, 0.5, 0.5]], "relaxed_in": "r²SCAN", "starting_structure": "a calculated one from the Alexandria database"}, "values": {"sites": {"Au": {"isomer_shift_mm_per_s": null, "quadrupole_splitting_mm_per_s": -1.01, "Vzz_1e21_V_per_m2": -9.53, "asymmetry": 0, "Vzz_axis": "along c"}}}, "ground_state": {"method": "r²SCAN", "program": "dft", "energy_above_hull_meV_per_atom": 50, "magnetic_order": "none"}, "notes_on_the_results": {"notes": ["The parameters are for atoms at rest. Velocities are for the γ ray of 77.3 keV. The splitting has the sign of eQVzz, for the ground level's tabulated quadrupole moment Q of +547 mb (Stone, IAEA, INDC(NDS)-0833, 2021).", "At Au the isomer shift comes out as +7.18 mm/s.", "By Löwdin's projections in the DFT code, Au's d orbitals hold 9.73 electrons, and dxy + dx²−y² − (dxz + dyz)/2 − dz² is 0.00, with z along the axis of Vzz. These counts move charge from anions to cations, so they compare only between sites with like neighbours, and to about 0.03 electron. A positive imbalance makes Vzz more positive, but uneven p orbitals, which aren't counted, often outweigh it.", "The isomer shift is against a source in Pt, from the density at the nucleus by a straight line that is fitted to the measured shifts of 12 sites. It misses those by nearly a fifth of their range, so the shift isn't given as a value.", "The remaining notes are on the crystal's structure and ground state.", "Another structure of this formula, one from Alexandria in space group R3m, lies 44 meV per atom below the crystal."]}, "run_times": {"this_property": ["r²SCAN single point with electric field gradients (4 atoms, 7,938 k-points): 1.8 min on 4 vCPUs (Intel Xeon).", "r²SCAN single point with electric field gradients on a coarser k-mesh as a check (4 atoms, 2,800 k-points): 31 s on 4 vCPUs (Intel Xeon).", "r²SCAN single point (4 atoms, 1,620 k-points): 46 s on 4 vCPUs (Intel Xeon).", "Together these used 12 vCPU-minutes."]}}